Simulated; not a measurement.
{"formula": "K2Ni(C4O2S2)2·2H2O", "space_group": "P2_1/c", "property": "magnetic ground state among collinear orders", "method": {"name": "r²SCAN+rVV10", "program": "dft", "known_error": "On insulators without a U in our tests, it told rightly whether a magnet has a net moment or is an antiferromagnet in 124 of 135, missed measured ordered moments by 0.4 μB on average, and gave an order to 9 of 22 that really have none. Its competing phases and elements may have used any of our builds. Put on one zero, their energies agreed within 0.13 meV per atom in nine of ten, but about one magnetic run in fifty ended in another state."}, "notes": ["The gap in r²SCAN+rVV10 is typically 20 to 30% too narrow, by our tests."], "structure": {"cell": {"a": 8.065, "b": 15.178, "c": 5.879, "beta": 91.04}, "sites": [["K", "4e", 0.4477, 0.1474, 0.0088], ["Ni", "2a", 0, 0, 0], ["H", "4e", 0.1297, 0.2065, 0.74], ["H", "4e", 0.2286, 0.183, 0.5311], ["C", "4e", 0.221, 0.5145, 0.9122], ["C", "4e", 0.2187, 0.6009, 0.8291], ["C", "4e", 0.3357, 0.537, 0.0996], ["C", "4e", 0.337, 0.6308, 0.0075], ["O", "4e", 0.2362, 0.217, 0.6705], ["O", "4e", 0.4077, 0.0005, 0.7562], ["O", "4e", 0.414, 0.6972, 0.0593], ["S", "4e", 0.1197, 0.0695, 0.2851], ["S", "4e", 0.1101, 0.6294, 0.591]], "relaxed_in": "r²SCAN+rVV10", "starting_structure": "a calculated one from the Open Quantum Materials Database"}, "values": {"magnetic_order": "none", "kind_of_order_is_decided_in_this_method": true, "net_moment_μB_per_formula_unit": 0.0}, "ground_state": {"method": "r²SCAN+rVV10", "program": "dft", "energy_above_hull_meV_per_atom": 288}, "notes_on_the_results": {"notes": ["No moments survive from a start with parallel spins."]}}